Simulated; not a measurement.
{"formula": "Mn3VO8", "space_group": "Cmc2_1", "property": "electric field gradients and quadrupole couplings", "method": {"name": "r²SCAN+U (U = 1.7 eV on Mn and 1 eV on V)", "program": "dft", "known_error": "In our tests on 74 crystals, none a known magnet or with a U, 83 quadrupole couplings lay typically 10% from the measured ones, but small ones can be far off, and in four salts with nearly degenerate d orbitals Fe's Mössbauer splittings were mostly 1.6 to 3 times too large."}, "notes": ["The gradients are for atoms at rest. Vzz is the tensor's principal value of largest size. A coupling is the size of eQVzz/h, for the isotope's tabulated quadrupole moment Q (Stone, IAEA, INDC(NDS)-0833, 2021). A site's number counts its element's sites in the structure's order.", "The gradients are those of the magnetic state, whose order, uneven filling of the orbitals or slight distortion can give a site a gradient or an asymmetry that the structure's symmetry forbids. Where it makes a site's atoms differ, the largest is given. An NQR line leaves out the hyperfine field of that order, which would split it.", "The remaining notes are on the crystal's structure and ground state.", "In our tests on oxides, the gap in r²SCAN with a U missed measured ones by 0.5 eV on average, and was about as often too wide as too narrow.", "r²SCAN+U can choose the wrong magnetic order, or give one to a crystal that really has none.", "With a U, an order of the d orbitals can distort a crystal far more than it really does."], "caution": "Some of these results are doubtful; see the notes after them.", "structure": {"cell": {"a": 5.672, "b": 9.836, "c": 8.81}, "sites": [["Mn", "4a", 0, 0.1667, 0], ["Mn", "8b", 0.2478, 0.4148, 0.0019], ["V", "4a", 0, 0.3347, 0.7199], ["O", "4a", 0, 0.0015, 0.3967], ["O", "4a", 0, 0.169, 0.6137], ["O", "4a", 0, 0.3316, 0.1114], ["O", "4a", 0, 0.4789, 0.8781], ["O", "8b", 0.2192, 0.26, 0.8765], ["O", "8b", 0.2481, 0.4169, 0.6141]], "relaxed_in": "r²SCAN+U (U = 1.7 eV on Mn and 1 eV on V)", "starting_structure": "a calculated one from the Materials Project"}, "values": {"sites": {"Mn1": {"Vzz_1e21_V_per_m2": -1.75, "asymmetry": 0.28, "isotope": "55Mn", "quadrupole_coupling_size_MHz": 14.0, "highest_NQR_line_MHz": 4.12}, "Mn2": {"Vzz_1e21_V_per_m2": -1.74, "asymmetry": 0.83, "isotope": "55Mn", "quadrupole_coupling_size_MHz": 13.9, "highest_NQR_line_MHz": 3.78}, "V": {"Vzz_1e21_V_per_m2": 8.8, "asymmetry": 0.09, "Vzz_axis": "at 49° to its shortest bond (to O)", "isotope": "51V", "quadrupole_coupling_size_MHz": 11.1, "highest_NQR_line_MHz": 2.37}, "O1": {"Vzz_1e21_V_per_m2": -3.99, "asymmetry": 0.11, "isotope": "17O", "quadrupole_coupling_size_MHz": 2.47, "highest_NQR_line_MHz": 0.74}, "O2": {"Vzz_1e21_V_per_m2": -6.34, "asymmetry": 0.1, "isotope": "17O", "quadrupole_coupling_size_MHz": 3.92, "highest_NQR_line_MHz": 1.17}, "O3": {"Vzz_1e21_V_per_m2": -3.3, "asymmetry": 0.11, "isotope": "17O", "quadrupole_coupling_size_MHz": 2.04, "highest_NQR_line_MHz": 0.611}, "O4": {"Vzz_1e21_V_per_m2": -5.12, "asymmetry": 0.38, "isotope": "17O", "quadrupole_coupling_size_MHz": 3.17, "highest_NQR_line_MHz": 0.926}, "O5": {"Vzz_1e21_V_per_m2": -5.79, "asymmetry": 0.51, "isotope": "17O", "quadrupole_coupling_size_MHz": 3.58, "highest_NQR_line_MHz": 1.03}, "O6": {"Vzz_1e21_V_per_m2": -7.17, "asymmetry": 0.04, "isotope": "17O", "quadrupole_coupling_size_MHz": 4.44, "highest_NQR_line_MHz": 1.33}}}, "ground_state": {"method": "r²SCAN+U", "program": "dft", "energy_above_hull_meV_per_atom": 75, "magnetic_order": "antiferromagnetic"}, "notes_on_the_results": {"notes": ["Among the atoms of V, Vzz lies along 2 different directions.", "By Löwdin's projections, V's d orbitals hold 3.11 electrons, and dxy + dx²−y² − (dxz + dyz)/2 − dz² is +0.52, with z along the axis of Vzz. These counts move charge from anions to cations, so they compare only between sites with like neighbours, and to about 0.03 electron. A positive imbalance makes Vzz more positive, but uneven p orbitals, which aren't counted, often outweigh it.", "Where the asymmetry is near 1, Vzz's sign and axis say little.", "The remaining notes are on the crystal's structure and ground state.", "The crystal's structure is within 0.1 Å of space group P6_3mc.", "The crystal's relaxation began in space group P6_3mc with 24 atoms in the primitive cell, and didn't keep that symmetry.", "Learned potentials relaxed some other structures of this formula and put them higher, and DFT didn't calculate them, so one may still be lower.", "The electrons with a U may settle in several states, and this is the lowest that a search found in this cell."]}, "run_times": {"this_property": ["r²SCAN+U single point with electric field gradients (48 atoms, 90 k-points, spin-polarised): 3.1 min on 16 vCPUs (AMD EPYC).", "r²SCAN+U single point (48 atoms, 90 k-points, spin-polarised): 3.1 min on 16 vCPUs (AMD EPYC).", "Together these used 1.7 vCPU-hours."]}}